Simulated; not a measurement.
{"formula": "CaPt2AlGe", "space_group": "P4/nmm", "property": "plasma frequency and Fermi velocity", "method": {"name": "r²SCAN", "program": "The DFT code and BoltzTraP2 26.3.1", "known_error": "In our tests on 28 metals, its plasma frequencies missed the measured ones by 13% in the median and were mostly too high, most of all in the magnets Fe and FeSn, at 1.7 and 2.6 times the measured."}, "notes": ["BoltzTraP2 interpolated the bands from 1768 irreducible k-points. The sums over the Fermi surface are at 300 K, without spin–orbit coupling. The plasma frequency is Drude's, unscreened. All electrons are taken to have one mean free path λ, which isn't calculated. Correlations that make electrons heavier are left out."], "values": {"plasma_frequency_eV": 4.7, "rms_fermi_velocity_1e5_m_per_s": 5.18, "resistivity_times_mean_free_path_1e-16_ohm_m2": 12.7, "lowest_plasma_frequency_eV": 4.03, "highest_plasma_frequency_eV": 5.0, "resistivity_times_mean_free_path_along_best_axis_1e-16_ohm_m2": 10.6, "resistivity_times_mean_free_path_along_worst_axis_1e-16_ohm_m2": 20.9}, "structure": {"origin_choice": 2, "cell": {"a": 4.137, "c": 10.807}, "sites": [["Ca", "2c", 0.25, 0.25, 0.2464], ["Pt", "2a", 0.75, 0.25, 0], ["Pt", "2c", 0.25, 0.25, 0.6349], ["Al", "2b", 0.75, 0.25, 0.5], ["Ge", "2c", 0.25, 0.25, 0.8654]], "relaxed_in": "r²SCAN", "starting_structure": "a calculated one from the Open Quantum Materials Database"}, "ground_state": {"method": "r²SCAN", "program": "dft", "energy_above_hull_meV_per_atom": 41, "magnetic_order": "none"}, "notes_on_the_results": {"notes": ["The plasma frequency is 5.00 eV in the ab plane and 4.03 along c, with a root mean square of 4.70. On their own k-mesh, these sums have 0.58 states per eV and atom at the Fermi level.", "The resistivity times λ is 10.6 × 10⁻¹⁶ Ω m² in the ab plane and 20.9 along c, with a harmonic mean of 12.7."]}, "run_times": {"this_property": ["r²SCAN single point with band energies (10 atoms, 256 k-points, bands at 50 k-points): 19 s on 4 vCPUs (AMD EPYC).", "r²SCAN single point with band energies, 9 runs (10 atoms, 256 k-points): from 9 s (bands at 126 k-points) to 22 s (bands at 884 k-points) on 16 vCPUs, summing to 2.2 min.", "BoltzTraP2, band interpolation and Boltzmann transport, 5 runs (10 atoms, 8 bands): from 4 s (50 irreducible k-points) to 20 s (1,768 irreducible k-points) on 4 vCPUs (AMD EPYC), summing to 41 s.", "Together these used 39 vCPU-minutes."]}}